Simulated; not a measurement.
{"formula": "Sr3Mn2IrO9", "space_group": "P-3m1", "property": "Mössbauer parameters", "of": {"nucleus": "193Ir"}, "method": {"name": "r²SCAN", "program": "our DFT code", "known_error": "In our tests its isomer shifts missed 7 measured ones by 0.12 mm/s on average, of a range of 2.5, but none was in an alloy."}, "notes": ["The parameters are for atoms at rest. They are calculated with harder PAW data than usual. Velocities are for the γ ray of 73 keV. They are calculated without the U, on the structure and in the magnetic order that r²SCAN+U gave. The splitting has the sign of eQVzz, for the ground level's tabulated quadrupole moment Q of +751 mb (Stone, IAEA, INDC(NDS)-0833, 2021).", "The hyperfine field rests on the calculated magnetic order, leaves out its orbital and dipolar parts, which can be as large, and isn't given as a value. It has hardly been tested at this nucleus, and may be several times off.", "The isomer shift is against Ir metal, from the density at the nucleus by a straight line that is fitted to the measured shifts of 7 sites. So few sites make the known error itself unsure, and five of them are complex ions, which we calculated in salts of our own choice. We have compared this nucleus's splitting with measurement in only one oxide, where they agreed.", "Spin–orbit coupling is left out, which can move the gradients at and beside Ir. In our tests it moved some heavy elements' by next to nothing, and Bi's in Bi₂Se₃ by over half.", "The gradients are those of the magnetic state, whose order, uneven filling of the orbitals or slight distortion can give a site a gradient or an asymmetry that the structure's symmetry forbids.", "In our repeats, our DFT code's and VASP's largest splittings of this nucleus differed by over a quarter in 8 of 34 crystals.", "The gradient at Ir depends on how its open d shell is filled, which spin–orbit coupling, left out here, can change. In our tests on four salts of Fe with nearly degenerate d orbitals, the splittings were mostly 1.6 to 3 times too large.", "The line was fitted to shifts from −2.26 to +0.26 mm/s, so one outside that range may be further off.", "The remaining notes are on the crystal's structure and ground state.", "The magnetic orders were compared without spin–orbit coupling, which is strong on Ir, and can change which is lowest.", "r²SCAN+U can choose the wrong magnetic order, or give one to a crystal that really has none."], "caution": "The crystal's structure or ground state is in some doubt; see the notes after the results.", "values": {"sites": {"Ir": {"isomer_shift_mm_per_s": 0.36, "contact_hyperfine_field_T": null}}}, "structure": {"cell": {"a": 5.53, "c": 6.795}, "sites": [["Sr", "1a", 0, 0, 0], ["Sr", "2d", "1/3", "2/3", 0.3253], ["Mn", "2d", "1/3", "2/3", 0.8424], ["Ir", "1b", 0, 0, 0.5], ["O", "3e", 0.5, 0, 0], ["O", "6i", 0.165, 0.835, 0.6631]], "relaxed_in": "r²SCAN+U (U = 1.7 eV on Mn)", "starting_structure": "a calculated one from the Alexandria database"}, "ground_state": {"method": "r²SCAN+U", "program": "our DFT code", "energy_above_hull_meV_per_atom": 27, "magnetic_order": "ferrimagnetic", "kind_of_order_is_decided_in_this_method": false}, "notes_on_the_results": {"notes": ["At Ir, a coarser mesh of k-points changes the quadrupole splitting by 0.03 mm/s.", "At Ir the calculation gives a contact hyperfine field of +106.2 T, counted as positive along the crystal's net spin moment.", "By Löwdin's projections, Ir's d orbitals hold 6.67 electrons, and dxy + dx²−y² − (dxz + dyz)/2 − dz² is +0.01, with z along the axis of Vzz. These counts move charge from anions to cations, so they compare only between sites with like neighbours, and to about 0.03 electron. A positive imbalance makes Vzz more positive, but uneven p orbitals, which aren't counted, often outweigh it.", "The remaining notes are on the crystal's structure and ground state.", "The Mn and Ir ions lie on a symmetry axis and, by a rough count from the net moment, may have their d level partly filled, and only parallel spins, which gained nothing by it, were started from a Jahn–Teller distortion that alternates from ion to ion. So r²SCAN+U could have missed a gap that needs such a distortion, or an order of the orbitals or charges.", "The electrons with a U may settle in several states, and this is the lowest that a search found in this cell.", "The crystal comes out as a metal with its U, which suits insulators: a U favours moments, and an order of charges or orbitals that would open a gap can be missed."]}, "run_times": {"this_property": ["Our DFT code, r²SCAN single point (15 atoms, 4×4×4 k-mesh, spin-polarised): 24 s on 4 vCPUs (AMD EPYC).", "Our DFT code, r²SCAN single point, 2 runs (15 atoms, 486 k-points, spin-polarised): 31 to 40 s each on 16 vCPUs (AMD EPYC).", "Our DFT code, r²SCAN single point with electric field gradients, 2 runs (15 atoms, spin-polarised, 800 eV cutoff): 58 s (486 k-points) and 72 s (1,152 k-points) on 16 vCPUs (AMD EPYC).", "Together these used 55 vCPU-minutes."]}}